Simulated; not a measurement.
{"formula": "EuOsO4", "space_group": "P-1", "property": "electric field gradients and quadrupole couplings", "method": {"name": "r²SCAN", "program": "dft", "known_error": "These runs use the DFT code's usual PAW data, as the ground state did."}, "notes": ["The gradients are for atoms at rest. Vzz is the tensor's principal value of largest size. A coupling is the size of eQVzz/h, for the isotope's tabulated quadrupole moment Q (Stone, IAEA, INDC(NDS)-0833, 2021). A site's number counts its element's sites in the structure's order.", "Spin–orbit coupling is left out, which can move the gradients at and beside Eu and Os. In our tests it moved some heavy elements' by next to nothing, and Bi's in Bi₂Se₃ by over half.", "The gradients are those of the magnetic state, whose order, uneven filling of the orbitals or slight distortion can give a site a gradient or an asymmetry that the structure's symmetry forbids. Where it makes a site's atoms differ, the largest is given. An NQR line leaves out the hyperfine field of that order, which would split it.", "The gradient at Os depends on how its open d shell is filled, which spin–orbit coupling, left out here, can change. In our tests on four salts of Fe with nearly degenerate d orbitals, the splittings were mostly 1.6 to 3 times too large.", "The remaining notes are on the crystal's structure and ground state.", "r²SCAN can make the volume of a compound of divalent Eu 5% too small. It also binds trivalent Eu too weakly, by about 0.6 eV for each Eu atom beyond its usual error, in our test against measurement.", "r²SCAN can give a metal moments that are too large, or that the real one lacks, and can choose the wrong order."], "caution": "Some of these results are doubtful; see the notes after them.", "structure": {"cell": {"a": 5.448, "b": 7.51, "c": 7.614, "alpha": 78.67, "beta": 86.77, "gamma": 89.87}, "sites": [["Eu", "2i", 0.2037, 0.4036, 0.318], ["Eu", "2i", 0.2601, 0.8979, 0.3685], ["Os", "2i", 0.2458, 0.2952, 0.8308], ["Os", "2i", 0.2814, 0.7982, 0.8335], ["O", "2i", 0.024, 0.8698, 0.6664], ["O", "2i", 0.0547, 0.3253, 0.6177], ["O", "2i", 0.0588, 0.7859, 0.0405], ["O", "2i", 0.1746, 0.5496, 0.8299], ["O", "2i", 0.3565, 0.0507, 0.8258], ["O", "2i", 0.4189, 0.2897, 0.0479], ["O", "2i", 0.465, 0.635, 0.3132], ["O", "2i", 0.4985, 0.1765, 0.3835]], "relaxed_in": "r²SCAN", "starting_structure": "a guess, made by putting other elements into another crystal's structure, and relaxing or resizing it with learned potentials"}, "values": {"sites": {"Eu1": {"Vzz_1e21_V_per_m2": null}, "Eu2": {"Vzz_1e21_V_per_m2": null}, "Os1": {"Vzz_1e21_V_per_m2": -11.3, "asymmetry": 0.77, "Vzz_axis": "towards a neighbouring O", "isotope": "189Os", "quadrupole_coupling_size_MHz": 236, "highest_NQR_line_MHz": 129}, "Os2": {"Vzz_1e21_V_per_m2": 8.51, "asymmetry": 0.76, "Vzz_axis": "at 77° to its shortest bond (to O)", "isotope": "189Os", "quadrupole_coupling_size_MHz": 177, "highest_NQR_line_MHz": 96.7}, "O1": {"Vzz_1e21_V_per_m2": 6.32, "asymmetry": 0.03, "isotope": "17O", "quadrupole_coupling_size_MHz": 3.91, "highest_NQR_line_MHz": 1.17}, "O2": {"Vzz_1e21_V_per_m2": 6.44, "asymmetry": 0.06, "isotope": "17O", "quadrupole_coupling_size_MHz": 3.99, "highest_NQR_line_MHz": 1.19}, "O3": {"Vzz_1e21_V_per_m2": 5.87, "asymmetry": 0.38, "isotope": "17O", "quadrupole_coupling_size_MHz": 3.63, "highest_NQR_line_MHz": 1.06}, "O4": {"Vzz_1e21_V_per_m2": 9.32, "asymmetry": 0.08, "isotope": "17O", "quadrupole_coupling_size_MHz": 5.77, "highest_NQR_line_MHz": 1.73}, "O5": {"Vzz_1e21_V_per_m2": 8.78, "asymmetry": 0.18, "isotope": "17O", "quadrupole_coupling_size_MHz": 5.43, "highest_NQR_line_MHz": 1.62}, "O6": {"Vzz_1e21_V_per_m2": 7.72, "asymmetry": 0.09, "isotope": "17O", "quadrupole_coupling_size_MHz": 4.78, "highest_NQR_line_MHz": 1.43}, "O7": {"Vzz_1e21_V_per_m2": 4.66, "asymmetry": 0.52, "isotope": "17O", "quadrupole_coupling_size_MHz": 2.88, "highest_NQR_line_MHz": 0.825}, "O8": {"Vzz_1e21_V_per_m2": 6.39, "asymmetry": 0.19, "isotope": "17O", "quadrupole_coupling_size_MHz": 3.95, "highest_NQR_line_MHz": 1.18}}}, "ground_state": {"method": "r²SCAN", "program": "dft", "energy_above_hull_meV_per_atom": 0, "magnetic_order": "ferrimagnetic", "kind_of_order_is_decided_in_this_method": false}, "notes_on_the_results": {"notes": ["In 10²¹ V/m², Vzz comes out as +8.02 (asymmetry 0.98) at Eu1 and −14.3 (asymmetry 0.96) at Eu2. That isn't given as a value, since the f shell isn't half full, and this calculation can't be relied on for which of its orbitals are filled.", "By Löwdin's projections in the DFT code, Os1's d orbitals hold 5.68 electrons, and dxy + dx²−y² − (dxz + dyz)/2 − dz² is +0.05, with z along the axis of Vzz; Os2's d orbitals hold 5.74 electrons, and dxy + dx²−y² − (dxz + dyz)/2 − dz² is +0.01, with z along the axis of Vzz. These counts move charge from anions to cations, so they compare only between sites with like neighbours, and to about 0.03 electron. A positive imbalance makes Vzz more positive, but uneven p orbitals, which aren't counted, often outweigh it.", "At O1, O2, O3, O4, O5, O6, O7 and O8, a coarser mesh of k-points may change the gradient by up to a quarter, or by 0.04 × 10²¹ V/m² where it is small.", "We haven't compared a gradient at Os1 and Os2 with measurement, so the known error doesn't cover it.", "Where the asymmetry is near 1, Vzz's sign and axis say little.", "The remaining notes are on the crystal's structure and ground state.", "The crystal's relaxation moved far from the starting structure.", "The crystal's relaxation began in space group P2_1/c with 24 atoms in the primitive cell, and didn't keep that symmetry.", "Its Eu has a moment of about 6 μB, which marks it as trivalent, or nearly so. The real trivalent ion has no moment in its ground state, since its orbital moment, which is left out here, cancels its spin. r²SCAN also puts its one empty majority-spin 4f level at or just above the Fermi level, which closes any real gap or makes it far too narrow.", "The magnetic order is undecided, since the lowest states are too close to rank with confidence.", "r²SCAN puts europium's filled 4f states too high, which often closes a gap, and then makes its magnetic order unreliable. In that functional the crystal's electrons nearly fill whole bands, so the real one may well be a semiconductor.", "The ground state leaves out spin–orbit coupling, which is strong on Os, and can change or remove the moments, and with them the order and any gap.", "A further run with spin–orbit coupling ended with markedly other moments than the ground state's, which may or may not be the coupling's doing."]}, "run_times": {"this_property": ["r²SCAN single point with electric field gradients (24 atoms, 648 k-points, spin-polarised): 4.2 min on 16 vCPUs (Intel Xeon).", "r²SCAN single point with electric field gradients on a coarser k-mesh as a check (24 atoms, 300 k-points, spin-polarised): 4.2 min on 16 vCPUs (Intel Xeon).", "r²SCAN single point (24 atoms, 280 k-points, spin-polarised): 8.5 min on 16 vCPUs (Intel Xeon).", "Together these used 4.5 vCPU-hours."]}}